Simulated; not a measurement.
{"formula": "Sr2H3F", "space_group": "Pmc2_1", "property": "refractive index and optical absorption", "method": {"name": "r²SCAN by independent particles, moved to HSE06's gap, without excitons, local fields, phonons or spin–orbit coupling", "program": "dft", "known_error": "In our tests on 54 crystals with direct gaps over 1.2 eV, it missed the refractive index measured below the gap by 3% on average, while Abbe numbers were about a quarter too high, and absorption near the edge was often only half the measured."}, "notes": ["The onsets rest on HSE06's gap, which is too narrow in such halides, and leave out excitons, which lower a real edge and so take back part of that error. In our tests on five, that gap lay from 1.5 eV under the measured edge of absorption to 0.3 above it.", "Coordinates of k are in the reciprocal axes of the conventional cell.", "The remaining notes are on the crystal's structure and ground state.", "The gap in r²SCAN is typically 20 to 30% too narrow, by our tests."], "structure": {"cell": {"a": 3.773, "b": 7.333, "c": 6.279}, "sites": [["Sr", "2a", 0, 0.1318, 0], ["Sr", "2b", 0.5, 0.3634, 0.4877], ["H", "2a", 0, 0.1815, 0.3846], ["H", "2a", 0, 0.4246, 0.7742], ["H", "2b", 0.5, 0.3204, 0.1001], ["F", "2b", 0.5, 0.0773, 0.7139]], "relaxed_in": "r²SCAN", "starting_structure": "a calculated one from the Alexandria database"}, "values": {"refractive_index_at_long_wavelengths": 1.78, "electronic_permittivity": 3.16, "refractive_index_at_589_nm": 1.82, "refractive_index_at_589_nm_by_polarisation": {"along a": 1.8, "along b": 1.83, "along c": 1.82}, "birefringence_at_long_wavelengths": 0.019, "birefringence_at_589_nm": 0.023, "abbe_number": 28, "onset_of_direct_absorption_at_1_per_μm_eV": 5.4, "onset_above_band_gap_eV": 0.25, "onset_of_direct_absorption_at_10_per_μm_eV": 5.53, "direct_absorption_at_589_nm_per_μm": 0, "efficiency_of_an_ideal_solar_cell_0.5_μm_thick_by_direct_absorption_percent": 0.0}, "ground_state": {"method": "r²SCAN", "program": "dft", "energy_above_hull_meV_per_atom": 22, "magnetic_order": "none"}, "notes_on_the_results": {"notes": ["Every transition is moved up by 0.64 eV, which makes the least direct gap 5.38 eV, as in HSE06. The band gap in HSE06 is 5.15 eV, and without phonons nothing is absorbed between the two.", "The transition across r²SCAN's least direct gap, at a point near k = (0, 0.5, 0.4), is weak: its Kane energy 2|p|²/m is 0.68 eV, as a mean over polarisations (0.00 along a, 2.1 along b and 0.00 along c). The first transition at that point whose mean Kane energy is 1 eV or more lies 0.13 eV higher.", "Some polarisation reaches 1 per μm at 5.38 eV, and at 5.72 eV all of them do, a spread of 0.34 eV. By axis, it is first reached at 5.72 eV along a, 5.38 eV along b and 5.43 eV along c.", "Up to 12 eV, the mean ε₂, smoothed by 0.1 eV, has peaks of 6.0 at 6.2 eV and 2.7 at 10.8 eV."]}, "run_times": {"this_property": ["HSE06 single point with band energies (12 atoms, 45 k-points, bands at 10 k-points): 13 s on 16 vCPUs (Intel Xeon).", "r²SCAN single point with independent-particle optics (12 atoms, 108 k-points, 88 bands, k·p interpolation between the k-points): 89 s on 4 vCPUs (Intel Xeon).", "r²SCAN single point with independent-particle optics (12 atoms, 108 k-points, 1 k-point for the optics, 44 empty bands): 20 s on 4 vCPUs (Intel Xeon).", "Together these used 11 vCPU-minutes."]}}